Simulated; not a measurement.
{"formula": "MoNi14Pt", "space_group": "Amm2", "property": "Bader charges", "method": {"name": "r²SCAN, with Bader's analysis of the density", "program": "our DFT code", "known_error": "In our tests on over 100 crystals, our DFT code's and VASP's mean charges of an element differed by 0.01 e in the median, and by about 0.3 e at most, in perchlorates, where our DFT code's match a calculation with all the electrons."}, "notes": ["Sites are numbered by element in the order of the structure's list, and are given only where an element's atoms differ by 0.05 e or more.", "A Bader charge is not an oxidation state: in a salt it's usually smaller, and in an alloy it also counts how the atoms share the space.", "Our own script averages the atoms' charges, and gives any maximum of the density on a bond between two like atoms of a non-metal or metalloid to those atoms.", "Electrons between the atoms, as in an electride, count as an atom's unless the density has a maximum there.", "The values leave out spin–orbit coupling.", "The remaining notes are on the crystal's structure and ground state.", "r²SCAN can give a metal moments that are too large, or that the real one lacks, and can choose the wrong order."], "values": {"mean_charges_e": {"Mo": 0.82, "Ni": 0.0, "Pt": -0.81}, "charges_of_unlike_sites_e": {"Ni1": -0.04, "Ni2": -0.02, "Ni3": -0.04, "Ni4": 0.15, "Ni5": -0.04, "Ni6": -0.01, "Ni7": -0.01}, "mean_basin_volumes_Å3": {"Mo": 12.4, "Ni": 10.8, "Pt": 16.2}}, "structure": {"cell": {"a": 8.197, "b": 5.072, "c": 8.664}, "sites": [["Mo", "2a", 0, 0, 0], ["Ni", "2b", 0.5, 0, 0.1617], ["Ni", "2b", 0.5, 0, 0.6621], ["Ni", "4c", 0.2537, 0, 0.8299], ["Ni", "4c", 0.2566, 0, 0.328], ["Ni", "4d", 0, 0.2481, 0.7488], ["Ni", "4e", 0.5, 0.2487, 0.9122], ["Ni", "8f", 0.2576, 0.2459, 0.0816], ["Pt", "2a", 0, 0, 0.5002]], "relaxed_in": "r²SCAN", "starting_structure": "a calculated one from the Alexandria database"}, "ground_state": {"method": "r²SCAN", "program": "our DFT code", "energy_above_hull_meV_per_atom": 82, "magnetic_order": "ferromagnetic"}, "run_times": {"this_property": ["Our DFT code, r²SCAN single point with Bader charges (16 atoms, 1,200 k-points, spin-polarised): 11 min on 16 vCPUs (Intel Xeon)."]}}